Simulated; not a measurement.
{"formula": "SrTiGe2O7", "space_group": "C2", "property": "Raman spectrum", "method": {"name": "harmonic modes at Γ, from force constants, Born charges and Raman tensors by perturbation theory in r²SCAN, with Placzek's formula for a powder's areas at 532 nm and 300 K, off resonance", "program": "The DFT code, with our own scripts for the modes, their symmetries and their areas", "known_error": "In our tests on 40 insulators, half of 110 measured Raman lines were met within 1.4%, and nine in ten within 7%; the line of largest area was the one that is measured strongest in 8 of 10 crystals (whose spectra we took from memory), and no efficiency was set against a measured one."}, "notes": ["Strongest means of largest area. Widths aren't calculated, and a narrow line may stand taller.", "Only a few kinds of bond are examined in naming a mode's motion, so it may also stretch others.", "Stability away from Γ wasn't calculated.", "The remaining notes are on the crystal's structure and ground state.", "In a wide-gap oxide of Ti, V, Nb, Ta, Mo or W, the gap in r²SCAN is typically 0 to 15% below the measured edge of absorption, by our tests."], "caution": "Some of these results are doubtful; see the notes after them.", "structure": {"cell": {"a": 7.033, "b": 8.495, "c": 4.776, "beta": 98.83}, "sites": [["Sr", "2a", 0, 0, 0], ["Ti", "2a", 0, 0.5842, 0], ["Ge", "4c", 0.2214, 0.2637, 0.4328], ["O", "2b", 0, 0.1758, 0.5], ["O", "4c", 0.1222, 0.7705, 0.2539], ["O", "4c", 0.166, 0.4348, 0.2293], ["O", "4c", 0.2027, 0.6168, 0.7837]], "relaxed_in": "r²SCAN", "starting_structure": "a calculated one from the Alexandria database"}, "values": {"lines_allowed_by_symmetry": 30, "strongest_line_cm-1": 535, "strongest_line_percent_of_area": 14, "strongest_line_efficiency_1e-9_per_cm_per_sr": 93, "total_efficiency_1e-9_per_cm_per_sr": 680, "lines": [{"frequency_cm-1": 76, "symmetry": "B", "area_percent_of_strongest": 11, "kinetic_energy_and_motion": "Sr 60%, O 27%"}, {"frequency_cm-1": 115, "symmetry": "B", "area_percent_of_strongest": "<1", "kinetic_energy_and_motion": "O 53%, Ge 24%, Sr 23%"}, {"frequency_cm-1": 135, "symmetry": "A", "area_percent_of_strongest": 51, "kinetic_energy_and_motion": "O 45%, Sr 30%, Ge 19%"}, {"frequency_cm-1": 159, "symmetry": "B", "area_percent_of_strongest": 2, "kinetic_energy_and_motion": "O 49%, Ge 40%"}, {"frequency_cm-1": 169, "symmetry": "A", "area_percent_of_strongest": 12, "kinetic_energy_and_motion": "O 61%, Ge 31%"}, {"frequency_cm-1": 183, "symmetry": "B", "area_percent_of_strongest": 22, "kinetic_energy_and_motion": "Sr 46%, O 44%"}, {"frequency_cm-1": 211, "symmetry": "A", "area_percent_of_strongest": 53, "kinetic_energy_and_motion": "O 62%, Ge 17%"}, {"frequency_cm-1": 217, "symmetry": "B", "area_percent_of_strongest": 16, "kinetic_energy_and_motion": "O 48%, Ti 33%"}, {"frequency_cm-1": 246, "symmetry": "A", "area_percent_of_strongest": 8, "kinetic_energy_and_motion": "Ge 46%, O 30%, Sr 18%"}, {"frequency_cm-1": 262, "symmetry": "B", "area_percent_of_strongest": 13, "kinetic_energy_and_motion": "O 71%, Ge 24%"}, {"frequency_cm-1": 274, "symmetry": "B", "area_percent_of_strongest": 47, "kinetic_energy_and_motion": "O 60%, Ge 20%, Ti 17%"}, {"frequency_cm-1": 289, "symmetry": "A", "area_percent_of_strongest": 74, "kinetic_energy_and_motion": "O 46%, Ti 42%"}, {"frequency_cm-1": 318, "symmetry": "A", "area_percent_of_strongest": 15, "kinetic_energy_and_motion": "O 68%, Ge 31%"}, {"frequency_cm-1": 328, "symmetry": "B", "area_percent_of_strongest": 18, "kinetic_energy_and_motion": "O 78%"}, {"frequency_cm-1": 344, "symmetry": "B", "area_percent_of_strongest": 14, "kinetic_energy_and_motion": "O 80%"}, {"frequency_cm-1": 345, "symmetry": "A", "area_percent_of_strongest": 22, "kinetic_energy_and_motion": "O 83%"}, {"frequency_cm-1": 389, "symmetry": "A", "area_percent_of_strongest": 8, "kinetic_energy_and_motion": "O 93%"}, {"frequency_cm-1": 394, "symmetry": "A", "area_percent_of_strongest": 8, "kinetic_energy_and_motion": "O 45%, Ge 35%, Ti 17%"}, {"frequency_cm-1": 396, "symmetry": "B", "area_percent_of_strongest": 7, "kinetic_energy_and_motion": "O 41%, Ti 40%"}, {"frequency_cm-1": 420, "symmetry": "B", "area_percent_of_strongest": 17, "kinetic_energy_and_motion": "O 67%, Ti 19%"}, {"frequency_cm-1": 468, "symmetry": "A", "area_percent_of_strongest": 14, "kinetic_energy_and_motion": "O 73%, Ge 27%"}, {"frequency_cm-1": 515, "symmetry": "B", "area_percent_of_strongest": 7, "kinetic_energy_and_motion": "O 67%, Ti 23%"}, {"frequency_cm-1": 535, "symmetry": "A", "area_percent_of_strongest": 100, "kinetic_energy_and_motion": "O 95%"}, {"frequency_cm-1": 696, "symmetry": "A", "area_percent_of_strongest": 33, "kinetic_energy_and_motion": "O 90%; stretches Ge–O"}, {"frequency_cm-1": 698, "symmetry": "B", "area_percent_of_strongest": 23, "kinetic_energy_and_motion": "O 89%; stretches Ge–O"}, {"frequency_cm-1": 712, "symmetry": "B", "area_percent_of_strongest": 54, "kinetic_energy_and_motion": "O 88%; stretches Ge–O"}, {"frequency_cm-1": 765, "symmetry": "B", "area_percent_of_strongest": 7, "kinetic_energy_and_motion": "O 85%, Ge 15%; stretches Ge–O"}, {"frequency_cm-1": 796, "symmetry": "A", "area_percent_of_strongest": 72, "kinetic_energy_and_motion": "O 85%; stretches Ge–O"}, {"frequency_cm-1": 848, "symmetry": "B", "area_percent_of_strongest": 1, "kinetic_energy_and_motion": "O 97%; stretches Ge–O"}, {"frequency_cm-1": 873, "symmetry": "A", "area_percent_of_strongest": 6, "kinetic_energy_and_motion": "O 97%; stretches Ge–O"}], "optical_modes_by_where_symmetry_allows_them": {"Raman and infrared": "14A + 16B"}, "mean_electronic_permittivity": 3.94}, "ground_state": {"method": "r²SCAN", "program": "dft", "energy_above_hull_meV_per_atom": 56, "magnetic_order": "none"}, "notes_on_the_results": {"notes": ["The line at 289 cm⁻¹ is 74% as strong as the strongest, so the calculation's error could make them change places.", "In the vibration at 535 cm⁻¹, with the largest move of an atom taken as 0.1 Å, the first-order changes of length include +0.01 to +0.04 Å for Ge–O (1.72 to 1.80 Å long, and changing most at 1.80), −0.01 to +0.05 Å for Ti–O (1.90 to 2.10 Å long, and changing most at 1.90) and −0.10 to −0.02 Å for Sr–O (2.39 to 2.82 Å long, and changing most at 2.40).", "For the three strongest lines, the sites with at least 15% of the kinetic energy are: O4 (61%) and O1 (16%) in the A line at 535 cm⁻¹; Ti (42%), O2 (21%) and O3 (18%) in the A line at 289 cm⁻¹; O2 (59%) and O4 (16%) in the A line at 796 cm⁻¹. An element's sites are numbered in the structure's order.", "Polar modes are given at their transverse frequencies, with only the Raman area that is scattered within about 15 cm⁻¹ of those. Their longitudinal and oblique waves scatter at other frequencies, up to 894 cm⁻¹, and are left out of the lines, the total and the shares."]}, "run_times": {"this_property": ["r²SCAN DFPT Γ-point phonons, permittivity and Born charges with their ground state (11 atoms, 75 k-points, further k-points of its own for the field's response): 17 s on 16 vCPUs (AMD EPYC).", "r²SCAN DFPT Raman tensors and χ⁽²⁾ with their ground state (11 atoms, 36 k-points, 4×4×4 k-mesh for the density and further k-points of its own for the field's response): 97 s on 16 vCPUs (Intel Xeon).", "Together these used 30 vCPU-minutes."]}}